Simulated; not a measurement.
{"formula": "Y4SnCSb", "space_group": "Cmcm", "property": "electric field gradients and quadrupole couplings", "method": {"name": "r²SCAN", "program": "dft", "known_error": "In our tests on 74 crystals, 83 quadrupole couplings of various elements lay typically 10% from the measured ones, and within 25% four times in five, though small ones can be far off."}, "notes": ["The gradients are for atoms at rest. Vzz is the tensor's principal value of largest size. A coupling is the size of eQVzz/h, for the isotope's tabulated quadrupole moment Q (Stone, IAEA, INDC(NDS)-0833, 2021). A site's number counts its element's sites in the structure's order.", "Spin–orbit coupling is left out, which can move the gradients at and beside Sn and Sb. In our tests it moved some heavy elements' by next to nothing, and Bi's in Bi₂Se₃ by over half."], "caution": "Some of these results are doubtful; see the notes after them.", "values": {"sites": {"Y1": {"Vzz_1e21_V_per_m2": -13.1, "asymmetry": 0.32}, "Y2": {"Vzz_1e21_V_per_m2": -11.7, "asymmetry": 0.37}, "Y3": {"Vzz_1e21_V_per_m2": -24.6, "asymmetry": 0.19}, "Sn": {"Vzz_1e21_V_per_m2": -6.79, "asymmetry": 0.03}, "C": {"Vzz_1e21_V_per_m2": 0.84, "asymmetry": 0.02}, "Sb": {"Vzz_1e21_V_per_m2": -8.15, "asymmetry": 0.08, "Vzz_axis": "along b (towards a neighbouring Y)", "isotope": "121Sb", "quadrupole_coupling_size_MHz": 107, "highest_NQR_line_MHz": 32.1}}}, "structure": {"cell": {"a": 6.78, "b": 15.779, "c": 6.784}, "sites": [["Y", "4c", 0, 0.0902, 0.25], ["Y", "4c", 0, 0.4082, 0.25], ["Y", "8d", 0.25, 0.25, 0], ["Sn", "4c", 0, 0.8914, 0.25], ["C", "4c", 0, 0.2502, 0.25], ["Sb", "4c", 0, 0.6084, 0.25]], "relaxed_in": "r²SCAN", "starting_structure": "a calculated one from the Alexandria database"}, "ground_state": {"method": "r²SCAN", "program": "dft", "energy_above_hull_meV_per_atom": 48, "magnetic_order": "none"}, "notes_on_the_results": {"notes": ["By Löwdin's projections, Sb's p orbital along the axis of Vzz holds 1.37 electrons, and the two across it 1.31 each on average. These counts move charge from anions to cations, so they compare only between sites with like neighbours, and to about 0.03 electron. In our tests an imbalance of under 0.2 electron followed the gradient poorly.", "At Y1, Y2, Y3, Sn and C, a coarser mesh of k-points may change the gradient by up to a quarter, or by 0.04 × 10²¹ V/m² where it is small."]}, "run_times": {"this_property": ["r²SCAN single point with electric field gradients, 2 runs (14 atoms): 13 s (288 k-points) and 22 s (560 k-points) on 16 vCPUs (AMD EPYC).", "r²SCAN single point (14 atoms, 288 k-points): 17 s on 16 vCPUs (AMD EPYC).", "Together these used 14 vCPU-minutes."]}}